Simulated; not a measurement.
{"material": "amorphous Ge₁₅Te₅₀S₃₅", "nominal_atomic_percent": {"Ge": 15.0, "S": 35.0, "Te": 50.0}, "how_its_cells_were_made": "A learned potential (a NEP) cooled 6 melts of about 100 atoms (starting temperature 1200 K) at 0.7 K/ps, under 0.3 GPa, and another, PET-MAD, annealed them. VASP, in r²SCAN+rVV10 without spin, then relaxed each glass's atoms and volume at 0 K. The melts were cooled under a load, which was chosen to bring six trial glasses near their measured densities. So fast a quench leaves more disorder than a real glass has, and the composition may really crystallise or unmix.", "caution": "Some of these results are doubtful; see the notes after them.", "cell": "Number 2 of 6. One cell's values scatter about the glass's.", "atoms_in_the_cell": {"Ge": 15, "S": 35, "Te": 50}, "structure": {"method": "A learned potential's quench, last relaxed in r²SCAN+rVV10 by our DFT code.", "cubic_cell_side_angstrom": 14.69, "positions_angstrom": {"Ge": [[3.52, 7.88, 13.15], [6.47, 7.81, 5.48], [2.7, 1.99, 12.77], [1.73, 5.17, 11.78], [4.04, 5.7, 4.51], [10.12, 3.92, 2.97], [0.36, 5.49, 8.68], [0.45, 6.98, 14.38], [13.44, 4.62, 1.64], [5.33, 2.38, 4.26], [1.59, 4.2, 6.33], [12.44, 7.95, 8.55], [0.32, 1.52, 0.43], [3.74, 1.11, 1.28], [6.95, 5.19, 2.93]], "S": [[2.02, 2.02, 6.16], [8.83, 5.36, 1.67], [0.47, 2.05, 12.97], [3.9, 2.78, 14.51], [6.43, 9.33, 3.9], [11.1, 7.44, 10.17], [14.11, 4.48, 6.93], [3.17, 3.53, 11.21], [12.13, 4.77, 3.46], [14.4, 6.64, 1.76], [4.32, 7.38, 5.94], [4.96, 6.32, 13.74], [12.27, 4.27, 14.47], [6.71, 2.99, 2.62], [2.51, 5.23, 8.1], [11.55, 2.0, 12.02], [1.85, 5.32, 4.39], [3.65, 11.18, 14.07], [13.12, 0.41, 0.47], [1.44, 5.04, 13.95], [12.77, 10.1, 8.15], [1.86, 14.66, 0.92], [4.92, 6.06, 2.46], [5.0, 4.07, 5.67], [2.04, 8.5, 0.03], [14.55, 4.58, 10.65], [4.6, 9.87, 12.83], [14.66, 7.65, 8.74], [7.75, 6.07, 4.83], [10.28, 2.09, 1.68], [0.4, 3.11, 2.0], [2.42, 7.24, 11.25], [10.26, 8.4, 6.04], [11.62, 6.99, 6.64], [3.38, 1.73, 3.41]], "Te": [[4.56, 10.36, 1.56], [8.27, 8.99, 2.05], [6.32, 0.73, 11.96], [0.49, 13.4, 12.11], [7.27, 7.62, 13.78], [10.13, 0.21, 12.61], [9.66, 9.51, 14.06], [8.14, 6.55, 11.29], [13.59, 12.89, 6.07], [8.05, 1.64, 13.89], [13.35, 7.64, 12.62], [4.45, 11.21, 9.28], [14.01, 8.18, 4.94], [4.41, 12.64, 3.04], [10.79, 1.2, 6.04], [10.94, 12.89, 2.32], [11.41, 6.54, 14.19], [9.35, 0.35, 3.17], [8.68, 12.2, 4.97], [1.76, 10.69, 8.98], [9.93, 4.07, 11.74], [11.79, 9.28, 3.61], [10.85, 4.81, 9.23], [3.17, 14.33, 11.8], [1.05, 10.78, 11.64], [11.02, 1.9, 8.76], [13.75, 13.44, 8.82], [8.0, 11.53, 10.54], [8.15, 1.33, 9.76], [2.31, 1.35, 8.47], [8.1, 11.77, 2.2], [4.95, 13.96, 6.88], [13.33, 14.46, 2.83], [5.77, 14.24, 1.18], [9.3, 3.48, 5.46], [8.11, 11.76, 13.25], [6.67, 3.49, 8.81], [1.48, 9.24, 3.53], [6.63, 11.67, 6.72], [13.04, 10.29, 1.3], [5.91, 4.86, 11.09], [10.55, 10.88, 7.72], [10.36, 12.84, 9.76], [14.33, 1.4, 9.15], [7.6, 8.43, 7.76], [6.84, 1.0, 5.86], [0.09, 11.93, 2.7], [2.72, 10.67, 5.57], [1.59, 13.2, 5.49], [5.32, 8.55, 9.34]]}}, "density": {"method": "The volume that VASP's r²SCAN+rVV10 gave after the learned potential's quench.", "known_error": "It was about 4% under the measured density in 32 chalcogenide glasses and films.", "g_per_cm3": 4.5}, "thermal_conductivity": {"method": "Calculated by the harmonic theory of Allen and Feldman, in r²SCAN+rVV10 without spin, by our plane-wave PAW DFT code. That relaxed the cell's atoms again at its volume, to 0.003 eV/Å, and found its force constants by perturbation theory, at 300 eV and Γ. They were interpolated to 4×4×4 wavevectors. The long-ranged forces of the Born charges are left out in this cell, where the filled and empty levels at that k-point, which may be a defect's, lie within 0.5 eV, and the levels there are smeared by 0.05 eV. A mode's diffusivity sums its couplings to the others by the heat flux, and we gave that sum's delta function a Gaussian's standard deviation of 0.4 meV, which is four spacings of the lower half of the modes. The modes have Bose–Einstein statistics, and the structure is frozen at every temperature. Anharmonicity, the long free paths of sound waves, any electrons' heat and a film's interfaces are left out.", "known_error": "It usually reads low, and it failed its check on changes. For about 35 chalcogenide glasses and films at room temperature, it gave a median of about 0.75 of the measured value, and 0.6 to 1.15 for eight in ten. Most bulk selenides read about 0.7, as did Ge₂Sb₂Te₅, the best-measured film, while one laboratory's films and two Te-rich glasses mostly read high. It followed the changes among bulk Ge–Ga–Se glasses, but among like tellurides it did worse than assuming none. Other temperatures are unchecked, and many such glasses soften or crystallise below 600 K.", "at_300_k_w_per_m_k": 0.134, "along_x_y_and_z_at_300_k_w_per_m_k": [0.145, 0.13, 0.127], "by_temperature_w_per_m_k": {"100 K": 0.121, "150 K": 0.128, "200 K": 0.131, "250 K": 0.133, "300 K": 0.134, "400 K": 0.135, "500 K": 0.136, "600 K": 0.136}}, "notes_on_the_results": {"caution": ["Some or all of this glass's cells have partly unmixed, into domains about as wide as a cell. So the values can depend on the cell's size, and needn't be a uniform glass's. "]}, "run_times": ["r²SCAN+rVV10 relaxation, perturbation theory and Allen–Feldman sums in our DFT code (100 atoms): 961 s on 16 vCPUs (AMD EPYC)."]}